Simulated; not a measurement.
{"formula": "CaAg7Al5", "space_group": "Imm2", "property": "Bader charges", "method": {"name": "r²SCAN, with Bader's analysis of the density", "program": "our DFT code", "known_error": "In our tests on over 100 crystals, our DFT code's and VASP's mean charges of an element differed by 0.01 e in the median, and by about 0.3 e at most, in perchlorates, where our DFT code's match a calculation with all the electrons."}, "notes": ["Sites are numbered by element in the order of the structure's list, and are given only where an element's atoms differ by 0.05 e or more.", "A Bader charge is not an oxidation state: in a salt it's usually smaller, and in an alloy it also counts how the atoms share the space.", "Our own script averages the atoms' charges, and gives any maximum of the density on a bond between two like atoms of a non-metal or metalloid to those atoms.", "Electrons between the atoms, as in an electride, count as an atom's unless the density has a maximum there."], "values": {"mean_charges_e": {"Ca": 1.4, "Ag": -0.75, "Al": 0.77}, "charges_of_unlike_sites_e": {"Ag1": -0.74, "Ag2": -0.45, "Ag3": -0.87, "Ag4": -1.0, "Ag5": -0.61, "Al1": 0.46, "Al2": 0.85}, "mean_basin_volumes_Å3": {"Ca": 13.8, "Ag": 21.7, "Al": 12.7}}, "structure": {"cell": {"a": 5.381, "b": 9.288, "c": 9.173}, "sites": [["Ca", "2a", 0, 0, 0], ["Ag", "2a", 0, 0, 0.3355], ["Ag", "2a", 0, 0, 0.6535], ["Ag", "2b", 0, 0.5, 0.2788], ["Ag", "4d", 0, 0.2911, 0.5083], ["Ag", "4d", 0, 0.344, 0.9989], ["Al", "2b", 0, 0.5, 0.7272], ["Al", "8e", 0.249, 0.2537, 0.255]], "relaxed_in": "r²SCAN", "starting_structure": "a calculated one from the Alexandria database"}, "ground_state": {"method": "r²SCAN", "program": "our DFT code", "energy_above_hull_meV_per_atom": 1, "magnetic_order": "none"}, "run_times": {"this_property": ["Our DFT code, r²SCAN single point with Bader charges (13 atoms, 384 k-points): 20 s on 16 vCPUs (AMD EPYC)."]}}